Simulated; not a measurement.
{"step": "Rh(CH3C(O)CHC(CH2)O)(acac)* → Rh(acac)* + CH3C(O)CHC(CH2)O*", "abbreviations": {"acac": "acetylacetonate, C5H7O2"}, "face": "MnP-type RhSi(011)", "about": "Part of a network of reactions for the thermal atomic layer deposition of RhSi on itself. The slab was cut from the crystal at rev-vdW-DF2's lattice (a = 5.570, b = 3.107, c = 6.393 Å), and is 7.0 Å thick, with its lowest 50% of atoms held and Si outermost. In rev-vdW-DF2 it had the lowest surface energy of 38 endings of 9 low-index faces that aren't polar, each in its smallest cell, at chemical potentials midway between those of the film's equilibria with its two neighbouring solids. In rev-vdW-DF2's tests of this slab with Cl, CO and an adatom, a finer k-mesh than the energies' moved an energy of adsorption by up to 0.02 eV (1.2%), and more held layers by 0.05 eV (3.8%), where the percentages are of those energies' mean size. The film is taken to be this form of the crystal, though it may grow in another, or be amorphous.", "method": "Plane-wave PAW DFT in our DFT code. rev-vdW-DF2 made the structures and vibrations, from starts that learned potentials proposed, and r²SCAN+rVV10, optB88-vdW and RPBE are single points on those structures. optB88-vdW is close kin to rev-vdW-DF2, so their agreement shows little, and RPBE has no dispersion, so it binds large fragments too weakly. A star marks what is adsorbed. Each fragment is alone in its cell on a clean face, where a film that grows is crowded and rough. Energies are electronic, with no zero-point energy unless they say so. The slab is Rh48Si48, with its lowest 48 atoms held, in a cell of 1.58 nm² by 27.5 Å, with a dipole correction. Its k-mesh is 2×2 shifted for structures and 2×2 shifted for energies, which are extrapolated from a Gaussian smearing of 0.2 eV. Each energy had a search for lower electronic states. rev-vdW-DF2's also tested for a magnet, and the other methods have spin only where it found one. Wavenumbers are with the slab held still, so by the reduced mass the stretch of a bond to one of its atoms is too low, by up to about half where that atom is much the lighter. Reactants and products are each at their lowest found, and apart, from runs that aren't among those timed here. Atoms count as bonded within 1.22 times the sum of their covalent radii plus 0.1 Å, and hollows of different stacking aren't told apart.", "search": "The learned potential PET-MAD began 32 scans, and refined the lowest, which it also tried at 24 other places. Another learned potential climbed from 32 copies of the lowest tops. A second search began from a low pose of Rh(CH3C(O)CHC(CH2)O)(acac)* that DFT had relaxed. DFT tried 1 of the lowest paths, and a lower one may exist. Moves between sites and conformers are taken to be faster than the step. One calculator jumped between all these structures, which is the likely cause of any warning on its trajectory's energy.", "known_errors": ["Against 15 barriers of small molecules on Ru, Rh, Ir and NiAl, derived from measurements (three are those of functionals that match molecular beams, one of them RPBE), the mean absolute error was 0.41 eV (46% of the mean size) in rev-vdW-DF2, 0.50 (55%) in r²SCAN+rVV10, 0.35 (39%) in optB88-vdW and 0.16 (18%) in RPBE. On average rev-vdW-DF2 put the 7 from the gas 0.56 eV (77%) too low, the 5 splittings on the surface 0.29 eV (31%) too low and the 3 recombinations 0.28 eV (22%) too high. In rev-vdW-DF2, 29 differences between them of over 0.2 eV (0.87 on average) were 58% off, and 86% had the right sign. So rev-vdW-DF2 missed our pass mark (0.2 eV and 25%, with differences under 50% off and 85% right in sign). RPBE met it. Trends between faces are barely tested. No measured case had a halogen, a precursor or a large ligand, or was on Mo or a silicide.", "In all 26 whole reactions that were checked against tabulated enthalpies (of metal halides, carbonyls and RuO₄), all four methods put the way from the gaseous precursor to the film too far uphill, by a mean 1.6 to 1.9 eV a molecule (47% to 57% of the mean size). Their spread doesn't show this error, and how it's shared among the steps is unknown.", "A random 162 steps were searched again on PET-MAD alone, about three times as hard and from another seed. In rev-vdW-DF2 its top was over 0.1 eV lower (about 14% of a typical barrier) in 24, and that much higher in 11. Only 10 of the lower ones were converged saddles that lead to the products, and those were at most 0.5 eV lower.", "As a test of the program alone, VASP made r²SCAN+rVV10 single points on the same structures for 1099 steps of smaller fragments without spin. Its barriers differed from our DFT code's by a mean 0.004 eV (0.6% of their mean size), and by at most 0.03."], "outcome": "The top is a saddle that was converged on DFT's forces, with a negative curvature along its mode. DFT relaxations from its two sides gave the structures before and after it. Those could stop at 0.05 eV/Å, so either may be a shelf and no true minimum. The saddle's mode hardly changes the reacting Rh–O distance, so it's mainly another motion, such as a turn, a slide or an approach to the slab.", "reaction_energy_eV": {"rev-vdW-DF2": -1.22, "r²SCAN+rVV10": -1.14, "optB88-vdW": -1.22, "RPBE": -1.3, "range": "0.16 eV, 13% of their mean size (0.08 eV without RPBE)", "signs": "agree"}, "in_rev-vdW-DF2": {"apart": {"Rh(CH3C(O)CHC(CH2)O)(acac)*": "Rh to 4 Rh and 2 Si; C to 1 Si (×2); O to 1 Si (×2); C to 1 Rh", "Rh(acac)*": "Rh to 3 Rh and 2 Si; O to 1 Si (×2)", "CH3C(O)CHC(CH2)O*": "C to 1 Si; O to 1 Si (×2)"}, "along_the_path": {"before": {"eV_against_the_top_on_the_structures_mesh": -0.14, "parting_Rh1–O6_Å": 2.31, "bonded": "Rh to 4 Rh and 2 Si; C to 1 Si; O to 1 Si (×2)"}, "top": {"eV_against_the_top_on_the_structures_mesh": 0.0, "parting_Rh1–O6_Å": 2.56, "bonded": "Rh to 4 Rh and 2 Si; C to 1 Si; O to 1 Si (×3)"}, "after": {"eV_against_the_top_on_the_structures_mesh": -0.12, "parting_Rh1–O6_Å": 2.8, "bonded": "Rh to 4 Rh and 2 Si; C to 1 Si; O to 1 Si (×3)"}}, "at_the_top": {"bonds_to_the_slab_Å": {"Rh1–Si(s)": [2.27, 2.33], "Rh1–Rh(s)": [2.61, 2.81, 2.85, 3.0], "C2–Si(s)": [1.98], "O6–Si(s)": [2.25], "O14–Si(s)": [1.77], "O20–Si(s)": [1.72]}, "own_bonds_Å": {"C2–C5": 1.46, "C5–O6": 1.28, "C5–C7": 1.44, "C7–C9": 1.38, "C9–C10": 1.49, "C9–O14": 1.34, "C15–C19": 1.49, "C19–O20": 1.33, "C19–C21": 1.38, "C21–C23": 1.44, "C23–C24": 1.5, "Rh1–O28": 2.08, "C23–O28": 1.26}, "bader_charge_e": -2.59, "bader_charges_e": {"Rh1": -0.28, "C2": -0.56, "C5": 0.77, "O6": -1.17, "C7": -0.05, "C9": 0.6, "C10": 0.02, "O14": -1.31, "C15": 0.01, "C19": 0.63, "O20": -1.34, "C21": -0.04, "C23": 0.83, "C24": -0.01, "O28": -1.1}, "work_function_eV": {"clean": 4.84, "with_it": 4.16}, "d_band_centre_of_the_bonded_atoms_when_clean_eV": -2.06, "largest_move_of_a_slab_atom_Å": 0.82, "wavenumbers_cm-1": "63i 51 63 71 76 84 97 100 119 128 141 153 155 158 163 181 197 201 210 258 268 275 351 374 379 405 426 454 501 520 526 566 608 634 646 696 744 762 787 909 920 921 935 986 990 994 1001 1010 1012 1016 1026 1143 1164 1225 1237 1330 1332 1337 1349 1352 1389 1397 1407 1410 1411 1422 1425 1433 1483 1546 1566 2864 2903 2915 2976 2978 2982 2987 3040 3043 3043 3063 3090 3102", "structure_Å": "Rh1 0.00 0.00 0.83; C2 -4.04 -1.58 2.20; H3 -3.45 -2.48 2.44; H4 -5.06 -1.65 2.59; C5 -3.33 -0.34 2.52; O6 -2.07 -0.31 2.31; C7 -4.04 0.85 2.88; H8 -5.05 0.77 3.29; C9 -3.48 2.10 2.73; C10 -4.10 3.36 3.24; H11 -4.28 4.05 2.40; H12 -5.03 3.17 3.77; H13 -3.39 3.86 3.91; O14 -2.35 2.29 2.05; C15 5.42 -1.55 3.03; H16 5.39 -2.58 3.41; H17 5.98 -1.58 2.07; H18 5.94 -0.90 3.74; C19 4.05 -1.07 2.71; O20 3.35 -1.91 1.94; C21 3.58 0.15 3.12; H22 4.26 0.77 3.70; C23 2.29 0.72 2.80; C24 2.09 2.20 2.95; H25 2.49 2.72 2.05; H26 1.02 2.43 3.01; H27 2.63 2.59 3.82; O28 1.34 -0.02 2.42; Si(s) 0.22 -0.10 -1.48; Rh(s) 0.40 2.27 -0.77; Rh(s) 0.95 -2.33 -0.79; Rh(s) -1.72 -1.33 -0.61; Rh(s) 2.46 0.26 -0.57; Si(s) -1.89 1.25 0.70; Si(s) -4.04 -1.57 0.22; Si(s) 3.18 -1.91 0.23"}}, "notes": ["In RPBE the top lies below the reactants or the products, so the barrier is only the rise to the higher of those."], "notes_on_the_results": {"doubts": ["The top moves an atom of the slab by 0.82 Å, so it doesn't simply lie on the face as that was cut."]}, "run_times": ["a search for a fragment's poses with the learned potential PET-MAD (124 atoms): 1,345 s on 16 vCPUs (AMD EPYC).", "a search for a step's saddles with the learned potential PET-MAD, 2 runs (124 atoms): 899 to 1,814 s each on 16 vCPUs (AMD EPYC, AMD EPYC 9755).", "rev-vdW-DF2 search for a saddle and its ends in our DFT code, with the learned potential PET-MAD choosing the steps, 2 runs (124 atoms): 637 to 3,281 s each on 16 vCPUs (AMD EPYC, AMD EPYC 9755).", "rev-vdW-DF2 relaxation of a slab in our DFT code (96 atoms): 34 s on 16 vCPUs (AMD EPYC).", "rev-vdW-DF2 single point on a slab in our DFT code, with a search for lower electronic states, 3 runs (96 to 124 atoms): 38 to 483 s each on 16 vCPUs (AMD EPYC).", "r²SCAN+rVV10 single point on a slab in our DFT code, with a search for lower electronic states, 2 runs (96 to 124 atoms): 134 to 191 s each on 16 vCPUs (AMD EPYC).", "optB88-vdW single point on a slab in our DFT code, with a search for lower electronic states, 2 runs (96 to 124 atoms): 39 to 96 s each on 16 vCPUs (AMD EPYC, Intel Xeon).", "RPBE single point on a slab in our DFT code, with a search for lower electronic states, 2 runs (96 to 124 atoms): 33 to 37 s each on 16 vCPUs (AMD EPYC).", "searches for saddles and their ends with a learned potential, and not DFT (124 atoms): 42 s on one shared H100.", "rev-vdW-DF2 force constants of an adsorbate by finite differences in our DFT code, 5 runs (124 atoms): 759 to 2,843 s each on 16 vCPUs (AMD EPYC, Intel Xeon)."]}